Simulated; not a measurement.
{"material": "amorphous Sn₇₉Al₇In₇Zn₇ oxide", "family": "amorphous oxide semiconductors", "design": {"base": "Sn", "second": "Zn", "second_percent": 7, "third": "Al", "third_percent": 7, "fourth": "In", "fourth_percent": 7}, "nominal_atomic_percent": {"Al": 2.45, "In": 2.45, "O": 65.03, "Sn": 27.62, "Zn": 2.45}, "method": "One cell of this glass, which learned potentials quenched from the melt and DFT then relaxed. One cell's values scatter about the glass's. Springs kept the hot anions from pairing. So fast a quench leaves more disorder than a real glass has, and the composition may really crystallise or unmix. VASP then calculated the cells in r²SCAN+rVV10 at one k-point, without spin. A cell counts as relaxed if no force is over 0.15 eV/Å. A learned potential proposes how the ions follow a strain or a field, and directions in which it slides are pinned. That can leave one cell's modulus a fifth too high. The moduli are Voigt's averages, an upper bound. Neighbours are counted within 1.32 times the cation's usual distance to its three nearest anions, and their means are over the cations. The mean bond length averages each kind of bond's median. The formation energy is from the elements' crystals and molecules, whose runs had their own cutoff and k-meshes, with no correction. The electrons' responses are plain r²SCAN's. ε∞ is from our DFT code, by perturbation theory on a 3×3×3 mesh, with the cells as VASP had relaxed them. The ions' part of κ is VASP's, with Born charges from a finite field at one k-point. The spectrum is VASP's, of independent electrons on a 3×3×3 mesh, with the empty bands raised by HSE06's shift. Tauc's line is fitted where α is 30,000 to 200,000 per cm, and no gap is given where it ends well below the cells' lowest transitions. The index is at 633 nm, from our DFT code's ε∞, with that spectrum's dispersion.", "check_against_measurements": {"summary": "Against measurements on dense films and bulk glasses of oxides and oxynitrides, this method's mean error, and its root-mean-square error in a change, were: density 1% low and 5% (45 cases); Young's modulus 18% low and 21% (29 cases); index 1% high and 3% (34 cases); dielectric constant κ 3% low and 37% (76 cases); Tauc gap 13% low and 23% (31 cases, and 1 with no value). Over amorphous materials of all sorts, they were 1% high and 2% for 50 bond lengths, and 1% high and 13% for 53 coordination numbers. No formation energy or thermal conductivity was compared. Those cases had ε∞ from VASP's finite field at one k-point, so the index and κ with our DFT code's ε∞ haven't been compared with measurements.", "properties": {"density": {"bar": "met", "least_change_taken_as_resolved": "12%"}, "Young's modulus": {"bar": "missed, with an error in a change of 21% (23% among films), against a bar of 11% and 64% for predicting no change", "least_change_taken_as_resolved": "26%"}, "refractive index": {"bar": "missed, with an error in a change of 4.1% among films, against a bar of 3.5% and 19% for predicting no change", "least_change_taken_as_resolved": "7%"}, "dielectric constant κ": {"bar": "missed, with an error in a change of 37% (45% among films), against a bar of 15% and 90% for predicting no change", "least_change_taken_as_resolved": "57%"}, "mean bond length": {"bar": "missed, with an error in a change of 2.7% among films, against a bar of 2% and 22% for predicting no change", "least_change_taken_as_resolved": "4%"}, "mean coordination number": {"bar": "missed, with an error in a change of 13% (15% among films), against a bar of 10% and 69% for predicting no change", "least_change_taken_as_resolved": "17%"}}}, "atoms_in_the_cell": {"Al": 3, "In": 3, "O": 65, "Sn": 27, "Zn": 2}, "density_g_per_cm3": 6.433, "youngs_modulus_gpa": 126.593, "mean_coordination": 5.657, "mean_bond_length_angstrom": 2.059, "formation_energy_ev_per_atom": -1.851, "static_dielectric_constant": 14.624, "refractive_index": 2.117, "bulk_modulus_gpa": 121.516, "shear_modulus_gpa": 47.722, "electronic_dielectric_constant": 4.264, "hse06_gap_between_levels_at_gamma_ev": 2.442, "failures": [], "structure_from_the_learned_potential": {"cubic_cell_side_angstrom": 10.759, "positions_angstrom": {"Al": [[7.253, 4.314, 2.009], [2.394, 2.623, 3.005], [10.679, 6.988, 2.507]], "In": [[2.605, 6.795, 0.323], [7.157, 10.546, 2.058], [8.462, 7.361, 6.783]], "O": [[4.918, 5.773, 8.865], [5.594, 0.962, 8.628], [1.013, 0.04, 4.271], [7.901, 5.356, 0.501], [4.666, 8.884, 8.915], [1.481, 5.418, 5.771], [8.86, 0.49, 3.35], [7.04, 8.692, 7.726], [3.212, 1.708, 4.395], [6.011, 4.421, 6.486], [10.672, 8.733, 3.142], [2.96, 0.799, 7.034], [8.318, 0.307, 8.494], [3.769, 10.004, 3.265], [3.722, 7.059, 6.673], [8.497, 9.309, 1.093], [8.885, 6.852, 2.586], [10.616, 0.553, 6.36], [4.348, 6.904, 3.655], [1.218, 2.998, 4.448], [6.631, 6.891, 5.322], [8.823, 3.382, 1.64], [9.45, 2.782, 4.31], [10.507, 6.772, 0.627], [1.841, 9.163, 7.115], [0.12, 0.108, 9.275], [0.979, 2.421, 1.841], [3.928, 8.528, 0.965], [10.239, 5.099, 9.214], [2.241, 4.714, 10.624], [4.381, 5.876, 0.856], [9.161, 8.269, 9.655], [5.189, 9.76, 5.888], [6.523, 7.637, 0.124], [1.825, 7.194, 2.254], [0.449, 3.025, 7.126], [4.625, 2.967, 9.877], [7.64, 6.184, 8.323], [7.529, 3.368, 9.286], [2.048, 7.81, 4.695], [8.063, 0.12, 5.717], [3.05, 0.205, 9.929], [8.384, 2.588, 6.806], [0.355, 5.522, 3.506], [7.931, 1.101, 0.342], [6.263, 1.025, 3.477], [3.081, 3.638, 7.668], [3.959, 4.815, 5.088], [6.441, 5.786, 2.634], [6.409, 8.727, 2.866], [10.21, 2.556, 9.716], [1.866, 10.363, 1.428], [5.612, 0.287, 0.68], [1.735, 6.119, 8.412], [1.64, 8.26, 9.95], [3.416, 1.959, 1.561], [3.017, 4.276, 2.674], [1.949, 2.337, 9.519], [10.484, 7.471, 7.367], [6.988, 3.694, 3.84], [5.997, 3.356, 1.165], [10.231, 0.555, 1.014], [9.005, 8.402, 5.136], [5.882, 1.54, 6.022], [9.031, 5.219, 6.126]], "Sn": [[1.339, 4.133, 8.804], [10.583, 4.35, 5.134], [6.639, 10.629, 7.197], [7.712, 4.352, 7.486], [1.145, 1.092, 0.102], [9.843, 1.554, 7.921], [5.833, 5.223, 4.492], [3.692, 1.829, 8.541], [4.737, 0.486, 4.644], [9.131, 10.348, 10.266], [4.193, 5.172, 7.13], [0.04, 7.122, 9.325], [7.579, 1.953, 4.872], [1.584, 1.476, 5.734], [2.493, 5.886, 3.876], [9.073, 3.991, 10.457], [2.822, 9.367, 8.735], [9.857, 10.112, 4.754], [8.465, 7.325, 0.674], [5.31, 7.367, 1.862], [3.954, 3.892, 0.828], [5.993, 7.415, 8.949], [1.84, 9.21, 3.186], [6.316, 1.956, 10.367], [1.632, 7.262, 6.605], [9.93, 1.944, 2.476], [3.823, 10.57, 1.199]], "Zn": [[7.741, 7.702, 3.843], [4.843, 7.97, 5.304]]}}, "structure_relaxed_by_dft": {"cubic_cell_side_angstrom": 10.742, "positions_angstrom": {"Al": [[7.246, 4.312, 2.018], [2.4, 2.617, 3.004], [10.666, 6.961, 2.49]], "In": [[2.61, 6.79, 0.291], [7.154, 10.528, 2.059], [8.434, 7.346, 6.78]], "O": [[4.857, 5.791, 8.86], [5.592, 0.97, 8.614], [1.004, 0.046, 4.245], [7.879, 5.344, 0.504], [4.628, 8.876, 8.872], [1.49, 5.397, 5.768], [8.854, 0.476, 3.348], [7.019, 8.68, 7.718], [3.213, 1.704, 4.397], [6.003, 4.426, 6.504], [10.645, 8.712, 3.114], [2.937, 0.779, 7.051], [8.302, 0.305, 8.492], [3.763, 9.995, 3.258], [3.705, 7.052, 6.642], [8.481, 9.283, 1.088], [8.872, 6.82, 2.571], [10.599, 0.543, 6.351], [4.327, 6.913, 3.652], [1.218, 2.98, 4.441], [6.628, 6.886, 5.328], [8.822, 3.383, 1.654], [9.44, 2.772, 4.314], [10.487, 6.741, 0.609], [1.816, 9.16, 7.065], [0.135, 0.102, 9.256], [0.985, 2.421, 1.84], [3.92, 8.521, 0.96], [10.21, 5.08, 9.182], [2.236, 4.701, 10.602], [4.381, 5.869, 0.853], [9.147, 8.261, 9.629], [5.174, 9.754, 5.889], [6.502, 7.63, 0.127], [1.821, 7.172, 2.227], [0.444, 3.027, 7.114], [4.627, 2.978, 9.864], [7.616, 6.175, 8.336], [7.523, 3.356, 9.284], [2.011, 7.795, 4.671], [8.047, 0.113, 5.709], [3.062, 0.22, 9.917], [8.37, 2.582, 6.811], [0.356, 5.502, 3.5], [7.935, 1.107, 0.352], [6.264, 1.034, 3.47], [3.081, 3.622, 7.645], [3.961, 4.792, 5.071], [6.426, 5.779, 2.642], [6.398, 8.717, 2.874], [10.197, 2.543, 9.718], [1.86, 10.34, 1.41], [5.613, 0.281, 0.67], [1.734, 6.105, 8.394], [1.629, 8.261, 9.905], [3.415, 1.95, 1.56], [3.023, 4.265, 2.67], [1.943, 2.331, 9.492], [10.46, 7.453, 7.346], [6.992, 3.693, 3.85], [5.994, 3.342, 1.182], [10.224, 0.54, 1.023], [9.013, 8.374, 5.131], [5.869, 1.555, 6.017], [9.016, 5.208, 6.121]], "Sn": [[1.335, 4.122, 8.783], [10.576, 4.336, 5.141], [6.629, 10.612, 7.195], [7.71, 4.349, 7.491], [1.145, 1.098, 0.103], [9.83, 1.547, 7.913], [5.837, 5.215, 4.504], [3.697, 1.835, 8.533], [4.741, 0.49, 4.634], [9.127, 10.328, 10.254], [4.171, 5.17, 7.115], [0.036, 7.107, 9.301], [7.572, 1.956, 4.878], [1.584, 1.457, 5.725], [2.493, 5.875, 3.859], [9.063, 3.984, 10.453], [2.79, 9.4, 8.688], [9.843, 10.09, 4.747], [8.445, 7.308, 0.662], [5.294, 7.362, 1.869], [3.958, 3.893, 0.829], [5.962, 7.413, 8.94], [1.83, 9.191, 3.158], [6.314, 1.951, 10.358], [1.62, 7.251, 6.583], [9.926, 1.934, 2.482], [3.822, 10.559, 1.195]], "Zn": [[7.741, 7.686, 3.836], [4.84, 7.973, 5.292]]}}, "run_times": ["r²SCAN response to a field in our DFT code, 4 runs (100 atoms): 26 to 30 s each on one H100."]}